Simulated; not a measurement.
{"formula": "Bi2MnTiO6", "space_group": "Pm", "property": "Bader charges", "method": {"name": "r²SCAN+U (U = 1.7 eV on Mn and 1.4 eV on Ti), with Bader's analysis of the density", "program": "our DFT code", "known_error": "In our tests on over 100 crystals, our DFT code's and VASP's mean charges of an element differed by 0.01 e in the median, and by about 0.3 e at most, in perchlorates, where our DFT code's match a calculation with all the electrons."}, "notes": ["Sites are numbered by element in the order of the structure's list, and are given only where an element's atoms differ by 0.05 e or more.", "A Bader charge is not an oxidation state: in a salt it's usually smaller, and in an alloy it also counts how the atoms share the space.", "Our own script averages the atoms' charges, and gives any maximum of the density on a bond between two like atoms of a non-metal or metalloid to those atoms.", "The values leave out spin–orbit coupling.", "The remaining notes are on the crystal's structure and ground state.", "In our tests on oxides, the gap in r²SCAN with a U missed measured ones by 0.5 eV on average, and was about as often too wide as too narrow.", "With spin–orbit coupling a gap in r²SCAN+U is usually too narrow, so it needn't be nearer the real one than the gap without.", "r²SCAN+U can choose the wrong magnetic order, or give one to a crystal that really has none."], "structure": {"cell": {"a": 4.911, "b": 5.429, "c": 5.43, "beta": 92.76}, "sites": [["Bi", "1a", 0, 0, 0], ["Bi", "1b", 0.0248, 0.5, 0.5374], ["Mn", "1a", 0.4445, 0, 0.5689], ["Ti", "1b", 0.4206, 0.5, 0.0874], ["O", "1a", 0.8473, 0, 0.6255], ["O", "1b", 0.7814, 0.5, 0.1084], ["O", "2c", 0.2894, 0.2669, 0.3243], ["O", "2c", 0.2864, 0.2593, 0.8407]], "relaxed_in": "r²SCAN+U (U = 1.7 eV on Mn and 1.4 eV on Ti)", "starting_structure": "a calculated one from the Alexandria database"}, "values": {"mean_charges_e": {"Bi": 1.92, "Mn": 1.53, "Ti": 2.3, "O": -1.28}, "charges_of_unlike_sites_e": {"O1": -1.31, "O2": -1.22, "O3": -1.29, "O4": -1.28}, "mean_basin_volumes_Å3": {"Bi": 20.2, "Mn": 11.0, "Ti": 7.6, "O": 14.3}}, "ground_state": {"method": "r²SCAN+U", "program": "our DFT code", "energy_above_hull_meV_per_atom": 37, "magnetic_order": "antiferromagnetic"}, "run_times": {"this_property": ["Our DFT code, r²SCAN+U single point with Bader charges (20 atoms, 144 k-points, spin-polarised): 37 s on 16 vCPUs (AMD EPYC)."]}}